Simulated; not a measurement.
{"formula": "Cu2B2SeS3", "space_group": "C2", "property": "point defect", "of": {"defect": "Si on B's site"}, "method": {"name": "HSE06 supercell at one k-point, with the atoms held where r²SCAN left them after a search in PBEsol, and corrected for its size", "program": "VASP 6.6.1, with our DFT code for the band gap and the permittivities, and pydefect 0.10.1 for the correction", "known_error": "Twenty donors' levels were 0.13 eV from measured ones on average, but the eight deeper than 0.1 eV were 0.3 off and the worst 1.2."}, "notes": ["Charges from +1 to −1 were calculated, in a supercell of 64 atoms whose images lie 10.2 Å apart. There, at one mean-value k-point, away from Γ, VASP relaxed ten defect structures with PBEsol, and then, with r²SCAN, the best at each charge that the defect held. A relaxation stops, often at its first step in the second functional, once it is predicted to gain under 4 meV more in the first or 8 meV in the second, and that gain is counted. One that runs out of steps may have up to 50 meV left. The size correction (after Kumagai and Oba) uses a static permittivity of 9.2 to 9.5 by axis.", "Only the nearest neighbours are listed, so longer bonds may be left out.", "The remaining notes are on the crystal's structure and ground state.", "r²SCAN puts Cu's and Ag's filled d levels too high, so such a compound's gap is typically 0.6 to 1.1 eV too narrow, and can close."], "caution": "Some of these results are doubtful; see the notes after them.", "structure": {"cell": {"a": 10.436, "b": 5.014, "c": 5.116, "beta": 118.37}, "sites": [["Cu", "4c", 0.1335, 0, 0.8728], ["B", "4c", 0.1283, 0.5226, 0.3879], ["Se", "2a", 0, 0.3104, 0], ["S", "2b", 0, 0.7168, 0.5], ["S", "4c", 0.2499, 0.7674, 0.3059]], "relaxed_in": "r²SCAN", "starting_structure": "a calculated one from the Open Quantum Materials Database"}, "values": {"host_band_gap_eV": 2.57, "stable_charges": [1, -1], "transition_levels": [{"charges": "+1/-1", "above_valence_band_eV": 2.03, "below_conduction_band_eV": 0.54}]}, "ground_state": {"method": "r²SCAN", "program": "our DFT code", "energy_above_hull_meV_per_atom": 21, "magnetic_order": "none"}, "notes_on_the_results": {"notes": ["VASP then ran HSE06 on three of the defect's structures and on the perfect cell, with the atoms held. Those are the states that were stable in r²SCAN or might become so, and the hybrid hasn't tested any other charge. The valence-band top is the perfect cell's highest level, moved by r²SCAN's step from its k-point to the true top, and the gap of 2.6 eV is HSE06's by our DFT code.", "As the Fermi level rises through the gap, the defect's charge goes from +1 to −1. (+1/−1) lies 2.03 eV above the valence-band top and 0.54 eV below the conduction-band bottom. It takes more than one electron at once (negative U), and there the charge 0 lies 0.17 eV higher.", "Counting from the valence-band top, the study from r²SCAN's energies, in the same gap, has (+1/−1) at 2.03 eV.", "At a charge of +1, it has 3 S at 2.13 Å and 1 Se at 2.24 Å, where B had 3 S at 1.95 Å and 1 Se at 2.08 Å. At a charge of −1, it has 3 S at 2.19 to 2.23 Å and 2 Cu at 2.43 Å, where B had 3 S at 1.95 Å and 1 Se at 2.08 Å (of which 1 Se is now 3.28 Å away), and lies 1.2 Å off the site.", "HSE06 often makes so wide a gap too narrow, by a few tenths of an eV or, in the widest, by over 2 eV, so levels may lie further from one edge or both than is given, and one just inside the true gap may be missed."]}, "run_times": {"this_property": ["Our DFT code, r²SCAN single point (8 atoms, 75 k-points): 9 s on 4 vCPUs (AMD EPYC).", "Our DFT code, HSE06 single point with band energies (8 atoms, 75 k-points, bands at 3 k-points): 45 s on 16 vCPUs (AMD EPYC).", "Our DFT code, r²SCAN single point with band energies (8 atoms, 180 k-points, bands at 4 k-points): 15 s on 4 vCPUs (AMD EPYC).", "Our DFT code, r²SCAN DFPT Γ-point phonons, permittivity and Born charges with their ground state (8 atoms, 128 k-points, further k-points of its own for the field's response): 28 s on 16 vCPUs (AMD EPYC).", "pydefect, finite-size charge corrections, 19 runs: 2 to 3 s each on 4 vCPUs, summing to 51 s.", "Its runs, timed or not, include those on the perfect crystal, and the semilocal search for the defect's structures."]}}